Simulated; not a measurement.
{"material": "SnP₃ on β-Ga₂O₃(100)", "family": "contacts to zinc oxide and gallium oxide", "design": {"semiconductor": "beta-Ga2O3", "face": "(100)", "contact": "SnP3"}, "name": "SnP₃ on β-Ga₂O₃(100)", "semiconductor": "beta-Ga2O3", "semiconductor_face": "(100)", "contact": "SnP3", "contact_structure": "relaxed from COD 1527463", "contact_space_group": "R-3m", "spin": "none, so any magnetic order is left out", "terminating_element": null, "segregated_element": null, "method": "Periodic cells of alternating semiconductor and contact, each with two interfaces and its own orientation of the contact, which takes the strain. The learned potential PET-MAD chose each cell's endings and arrangement. The DFT code then relaxed all but the semiconductor's middle in r²SCAN (PAW, 480 eV). A barrier joins r²SCAN's Fermi level to the bulk's HSE06 band edges through the electrostatic potential in that middle. It and the interface energy are means of the cell's two interfaces. The interface energy is against the bulk semiconductor and the strained contact, whose strain energy is the learned potential's, at the chemical potentials given, which are in the middle of any range that is left free, and against the pure element for any added atoms. That with no reservoir has each cell at the potentials that favour it least, of those that the two crystals allow. A relaxation has settled once its forces are under 0.12 eV/Å and the next step promises under 0.03 eV, or once they are under 0.35 eV/Å and two steps have gained under 0.03 eV.", "check_against_measurements": {"summary": "This method failed its comparison with measurements on such contacts. Against published electron barriers of 28 contacts on ZnO and β-Ga₂O₃, it was 0.57 eV off (root mean square), and 0.28 eV too low on average. The difference between two contacts was 0.75 eV off, which is worse than the 0.25 eV of predicting none, as it makes barriers vary with the metal far more than measured ones do. Compounds and interface energies are unchecked. That comparison came before the search was made to favour stoichiometric faces, and a rerun of most of its cases was still worse than predicting none. The calculated gaps of ZnO and β-Ga₂O₃ are only 2.50 and 4.19 eV, against a measured 3.35 (as quoted in Allen's thesis, University of Canterbury, 2008) and 4.88 (as quoted by Mock et al., Physical Review B 96, 245205, 2017), so hole barriers are probably too low. So these values are this method's, and aren't known to be a real contact's.", "properties": {}}, "notes": ["every interface is clean and at 0 K; the search lets the outer 3 to 4 Å of each crystal mix, which for a reactive metal can take up most or all of the contact, as that may be only 11 Å thick", "the search is short and can miss the lowest arrangement, and the barriers have no image lowering or band bending", "the k-mesh is shifted to leave out the zone's centre, so states at a band's very edge aren't sampled; a negative barrier means that the Fermi level lies in the band, and its size is rough", "in choosing the cells, any more or less O than a stoichiometric face has was priced at whichever end of the semiconductor's range of chemical potentials favours it least"], "caution": "Some of these results are doubtful; see the notes after them.", "electron_barrier_eV": 0.69, "hole_barrier_eV": 3.49, "hse06_band_gap_eV": 4.19, "interface_energy_J_per_m2": 1.18, "interface_energy_with_no_reservoir_J_per_m2": 1.19, "values_are": "means over the cells", "cells_without_a_result": 0, "barrier_standard_error_eV": 0.27, "barrier_standard_error_is": "from these cells' scatter", "chemical_potentials_against_the_elements_eV": {"Ga": -2.61, "O": -1.74, "Sn": -0.11, "P": -0.04}, "cells": [{"contact_face": "(11-23)", "contact_strains_percent": [6.4, 0.3], "area_angstrom2": 70.6, "formula": "Ga64O96P28Sn11", "electron_barrier_eV": 0.43, "hole_barrier_eV": 3.76, "interface_energy_J_per_m2": 1.2, "rough_electron_barriers_at_the_semiconductors_upper_and_lower_faces_from_the_field_in_its_middle_eV": [0.05, 0.8], "k_mesh": [6, 2, 1], "largest_force_eV_per_angstrom": 0.073, "relaxation_settled": true, "thickest_mixed_layer_angstrom": 0.0, "contact_atoms": 39, "contact_atoms_over_3.6_angstrom_from_the_semiconductors": 33, "structure_from_the_learned_potential": {"lattice_angstrom": [[0.0, 5.808, 0.0], [-12.153, 0.0, 0.0], [-3.572, -0.552, 38.138]], "species": ["P", "P", "Sn", "P", "P", "P", "P", "Sn", "P", "P", "P", "Sn", "O", "O", "O", "O", "O", "O", "O", "O", "Ga", "Ga", "Ga", "Ga", "Ga", "Ga", "Ga", "Ga", "O", "O", "O", "O", "O", "O", "O", "O", "Ga", "Ga", "Ga", "Ga", "Ga", "Ga", "Ga", "Ga", "O", "O", "O", "O", "O", "O", "O", "O", "O", "O", "O", "O", "O", "O", "O", "O", "Ga", "Ga", "Ga", "Ga", "Ga", "Ga", "Ga", "Ga", "O", "O", "O", "O", "O", "O", "O", "O", "Ga", "Ga", "Ga", "Ga", "Ga", "Ga", "Ga", "Ga", "O", "O", "O", "O", "O", "O", "O", "O", "O", "O", "O", "O", "O", "O", "O", "O", "Ga", "Ga", "Ga", "Ga", "Ga", "Ga", "Ga", "Ga", "O", "O", "O", "O", "O", "O", "O", "O", "Ga", "Ga", "Ga", "Ga", "Ga", "Ga", "Ga", "Ga", "O", "O", "O", "O", "O", "O", "O", "O", "O", "O", "O", "O", "O", "O", "O", "O", "Ga", "Ga", "Ga", "Ga", "Ga", "Ga", "Ga", "Ga", "O", "O", "O", "O", "O", "O", "O", "O", "Ga", "Ga", "Ga", "Ga", "Ga", "Ga", "Ga", "Ga", "O", "O", "O", "O", "O", "O", "O", "O", "Sn", "Sn", "Sn", "P", "P", "P", "P", "P", "Sn", "P", "P", "P", "Sn", "P", "P", "P", "P", "Sn", "P", "P", "Sn", "P", "P", "P", "P", "Sn", "P"], "cartesian_positions_angstrom": [[-0.553, 0.49, -16.678], [-6.673, 1.017, -16.134], [-0.584, 3.827, -15.74], [-7.1, 3.174, -15.968], [-3.351, 3.491, -14.975], [-0.962, 1.276, -14.708], [-9.146, 3.164, -15.038], [-9.575, 5.744, -14.66], [-3.189, 1.314, -14.523], [-7.051, 0.4, -14.079], [0.141, 5.418, -13.687], [-5.829, 3.776, -13.719], [-1.515, 1.68, -11.009], [-10.632, 1.679, -11.01], [-7.61, 1.687, -10.983], [-4.548, 1.697, -10.984], [-7.609, 4.218, -10.987], [-10.629, 4.193, -10.981], [-4.543, 4.227, -10.986], [-1.52, 4.192, -10.972], [-6.081, 2.933, -10.728], [-0.0, 2.933, -10.706], [-9.121, 2.935, -10.7], [-3.029, 2.938, -10.704], [-1.514, 0.041, -10.097], [-10.635, 0.041, -10.094], [-7.6, 0.049, -10.072], [-4.549, 0.059, -10.073], [-6.074, 0.062, -9.035], [-12.151, 0.052, -9.041], [-9.123, 0.057, -9.032], [-3.026, 0.064, -9.034], [-6.077, 2.924, -8.835], [-9.116, 2.916, -8.817], [-12.15, 2.907, -8.821], [-3.036, 2.917, -8.82], [-7.592, 2.95, -7.794], [-4.56, 2.95, -7.796], [-1.517, 2.949, -7.79], [-10.634, 2.949, -7.786], [-6.076, 5.768, -7.06], [-9.116, 5.766, -7.06], [0.0, 5.767, -7.063], [-3.036, 5.767, -7.062], [-4.556, 4.571, -6.968], [-7.594, 4.57, -6.967], [-10.635, 4.568, -6.959], [-1.517, 4.569, -6.963], [-7.594, 1.346, -6.877], [-4.559, 1.347, -6.878], [-10.635, 1.343, -6.873], [-1.517, 1.344, -6.874], [-3.039, 0.158, -5.053], [0.0, 0.159, -5.051], [-9.113, 0.158, -5.053], [-6.076, 0.158, -5.052], [-3.038, 2.77, -4.931], [0.0, 2.77, -4.931], [-9.115, 2.77, -4.931], [-6.076, 2.77, -4.931], [-1.519, 1.561, -4.864], [-10.634, 1.561, -4.864], [-7.596, 1.561, -4.864], [-4.557, 1.561, -4.864], [-3.038, 4.38, -4.054], [0.0, 4.38, -4.054], [-9.115, 4.38, -4.054], [-6.076, 4.38, -4.054], [-1.519, 4.423, -3.02], [-10.634, 4.423, -3.02], [-7.596, 4.423, -3.02], [-4.557, 4.423, -3.02], [-1.519, 1.426, -2.931], [-10.634, 1.426, -2.931], [-7.596, 1.426, -2.931], [-4.557, 1.426, -2.931], [0.0, 1.469, -1.897], [-9.115, 1.469, -1.897], [-6.076, 1.469, -1.897], [-3.038, 1.469, -1.897], [-1.519, 4.288, -1.087], [-10.634, 4.288, -1.087], [-7.596, 4.288, -1.087], [-4.557, 4.288, -1.087], [0.0, 3.079, -1.02], [-9.115, 3.079, -1.02], [-6.076, 3.079, -1.02], [-3.038, 3.079, -1.02], [0.0, 5.69, -0.913], [-9.115, 5.69, -0.913], [-6.076, 5.69, -0.913], [-3.038, 5.69, -0.913], [-1.519, 4.504, 0.913], [-10.634, 4.504, 0.913], [-7.596, 4.504, 0.913], [-4.557, 4.504, 0.913], [-1.519, 1.308, 1.02], [-10.634, 1.308, 1.02], [-7.596, 1.308, 1.02], [-4.557, 1.308, 1.02], [0.0, 0.099, 1.087], [-9.115, 0.099, 1.087], [-6.076, 0.099, 1.087], [-3.038, 0.099, 1.087], [-1.519, 2.918, 1.897], [-10.634, 2.918, 1.897], [-7.596, 2.918, 1.897], [-4.557, 2.918, 1.897], [0.0, 2.961, 2.931], [-9.115, 2.961, 2.931], [-6.076, 2.961, 2.931], [-3.038, 2.961, 2.931], [0.0, 5.772, 3.02], [-9.115, 5.772, 3.02], [-6.076, 5.772, 3.02], [-3.038, 5.772, 3.02], [-10.634, 0.006, 4.054], [-7.596, 0.006, 4.054], [-4.557, 0.006, 4.054], [-1.519, 0.006, 4.054], [0.0, 2.826, 4.864], [-9.115, 2.826, 4.864], [-6.076, 2.826, 4.864], [-3.038, 2.826, 4.864], [-10.634, 1.616, 4.931], [-7.596, 1.616, 4.931], [-4.557, 1.616, 4.931], [-1.519, 1.616, 4.931], [-10.635, 4.23, 5.063], [-7.595, 4.23, 5.063], [-4.556, 4.231, 5.064], [-1.52, 4.23, 5.062], [-9.116, 3.043, 6.886], [-0.003, 3.043, 6.887], [-3.037, 3.043, 6.887], [-6.074, 3.043, 6.888], [-0.005, 5.624, 6.991], [-9.116, 5.624, 6.989], [-6.075, 5.623, 6.99], [-3.039, 5.621, 6.996], [-10.636, 4.428, 7.061], [-1.519, 4.425, 7.058], [-4.56, 4.425, 7.06], [-7.598, 4.427, 7.06], [-12.153, 1.441, 7.8], [-9.114, 1.441, 7.801], [-3.032, 1.441, 7.798], [-6.076, 1.441, 7.798], [-10.636, 1.468, 8.836], [-7.593, 1.469, 8.838], [-1.518, 1.48, 8.847], [-4.552, 1.48, 8.836], [-10.636, 4.32, 9.047], [-7.6, 4.317, 9.044], [-1.518, 4.32, 9.05], [-4.559, 4.322, 9.054], [-3.036, 4.36, 10.082], [-6.086, 4.325, 10.088], [-9.116, 4.339, 10.092], [0.002, 4.334, 10.091], [-7.615, 1.444, 10.721], [-1.497, 1.439, 10.727], [-10.626, 1.437, 10.715], [-4.568, 1.44, 10.708], [-3.03, 0.205, 10.982], [-9.117, 0.174, 11.0], [-6.091, 0.167, 10.994], [-12.143, 0.168, 11.012], [-9.121, 2.698, 11.008], [-6.076, 2.69, 11.018], [0.0, 2.699, 11.035], [-3.038, 2.738, 11.07], [-3.749, 3.154, 13.712], [-5.062, 0.264, 13.778], [-10.793, 4.143, 13.904], [-7.624, 2.691, 15.004], [-1.786, 5.942, 15.114], [-1.178, 3.821, 14.853], [-7.42, 0.493, 15.02], [-3.812, 5.778, 16.072], [-10.325, 0.288, 15.98], [-4.121, 3.614, 16.383], [-9.65, 2.773, 15.902], [-0.599, 0.836, 16.881], [-6.58, 3.401, 17.389], [-0.817, 3.064, 16.934], [-6.901, 0.233, 17.171], [-2.734, 3.266, 18.052], [-8.904, 0.491, 18.202], [-2.852, 0.428, 18.548], [-9.183, 2.729, 18.14], [-5.354, 0.619, 19.809], [-11.514, 3.132, 19.654], [-5.585, 2.862, 19.961], [-11.47, 5.835, 20.214], [-7.546, 3.131, 21.028], [-1.428, 0.211, 20.989], [-7.673, 5.886, 21.137], [-1.742, 2.435, 21.27]]}, "structure_relaxed_in_r2scan": {"lattice_angstrom": [[0.0, 5.808, 0.0], [-12.153, 0.0, 0.0], [-3.523, -0.405, 38.211]], "species": ["P", "P", "Sn", "P", "P", "P", "P", "Sn", "P", "P", "P", "Sn", "O", "O", "O", "O", "O", "O", "O", "O", "Ga", "Ga", "Ga", "Ga", "Ga", "Ga", "Ga", "Ga", "O", "O", "O", "O", "O", "O", "O", "O", "Ga", "Ga", "Ga", "Ga", "Ga", "Ga", "Ga", "Ga", "O", "O", "O", "O", "O", "O", "O", "O", "O", "O", "O", "O", "O", "O", "O", "O", "Ga", "Ga", "Ga", "Ga", "Ga", "Ga", "Ga", "Ga", "O", "O", "O", "O", "O", "O", "O", "O", "Ga", "Ga", "Ga", "Ga", "Ga", "Ga", "Ga", "Ga", "O", "O", "O", "O", "O", "O", "O", "O", "O", "O", "O", "O", "O", "O", "O", "O", "Ga", "Ga", "Ga", "Ga", "Ga", "Ga", "Ga", "Ga", "O", "O", "O", "O", "O", "O", "O", "O", "Ga", "Ga", "Ga", "Ga", "Ga", "Ga", "Ga", "Ga", "O", "O", "O", "O", "O", "O", "O", "O", "O", "O", "O", "O", "O", "O", "O", "O", "Ga", "Ga", "Ga", "Ga", "Ga", "Ga", "Ga", "Ga", "O", "O", "O", "O", "O", "O", "O", "O", "Ga", "Ga", "Ga", "Ga", "Ga", "Ga", "Ga", "Ga", "O", "O", "O", "O", "O", "O", "O", "O", "Sn", "Sn", "Sn", "P", "P", "P", "P", "P", "Sn", "P", "P", "P", "Sn", "P", "P", "P", "P", "Sn", "P", "P", "Sn", "P", "P", "P", "P", "Sn", "P"], "cartesian_positions_angstrom": [[-0.703, 0.388, -16.702], [-6.727, 0.961, -16.099], [-0.668, 3.752, -15.732], [-7.235, 3.071, -15.877], [-3.457, 3.361, -14.976], [-1.091, 1.153, -14.708], [-9.278, 3.033, -14.949], [-9.632, 5.665, -14.673], [-3.254, 1.287, -14.252], [-7.085, 0.272, -14.062], [0.057, 5.386, -13.666], [-5.893, 3.71, -13.73], [-1.507, 1.681, -10.966], [-10.634, 1.684, -10.969], [-7.618, 1.696, -10.949], [-4.54, 1.694, -10.947], [-7.625, 4.224, -10.948], [-10.629, 4.193, -10.94], [-4.519, 4.227, -10.944], [-1.515, 4.186, -10.931], [-6.073, 2.945, -10.778], [0.002, 2.934, -10.693], [-9.12, 2.941, -10.69], [-3.027, 2.935, -10.7], [-1.512, 0.038, -10.084], [-10.636, 0.043, -10.079], [-7.602, 0.056, -10.061], [-4.544, 0.058, -10.062], [-6.074, 0.063, -9.014], [-12.151, 0.051, -9.013], [-9.125, 0.062, -9.005], [-3.022, 0.064, -9.005], [-6.078, 2.93, -8.852], [-9.117, 2.921, -8.799], [-12.148, 2.914, -8.798], [-3.031, 2.918, -8.804], [-7.581, 2.952, -7.808], [-4.568, 2.95, -7.816], [-1.518, 2.95, -7.784], [-10.631, 2.952, -7.776], [-6.075, 5.767, -7.061], [-9.113, 5.764, -7.057], [0.0, 5.765, -7.058], [-3.037, 5.763, -7.06], [-4.559, 4.564, -6.956], [-7.592, 4.566, -6.951], [-10.634, 4.568, -6.933], [-1.516, 4.566, -6.936], [-7.592, 1.348, -6.865], [-4.562, 1.348, -6.868], [-10.634, 1.342, -6.855], [-1.516, 1.342, -6.856], [-3.041, 0.165, -5.034], [0.001, 0.167, -5.028], [-9.109, 0.166, -5.032], [-6.075, 0.165, -5.033], [-3.038, 2.77, -4.931], [0.0, 2.77, -4.931], [-9.115, 2.77, -4.931], [-6.076, 2.77, -4.931], [-1.519, 1.561, -4.864], [-10.634, 1.561, -4.864], [-7.596, 1.561, -4.864], [-4.557, 1.561, -4.864], [-3.038, 4.38, -4.054], [0.0, 4.38, -4.054], [-9.115, 4.38, -4.054], [-6.076, 4.38, -4.054], [-1.519, 4.423, -3.02], [-10.634, 4.423, -3.02], [-7.596, 4.423, -3.02], [-4.557, 4.423, -3.02], [-1.519, 1.426, -2.931], [-10.634, 1.426, -2.931], [-7.596, 1.426, -2.931], [-4.557, 1.426, -2.931], [0.0, 1.469, -1.897], [-9.115, 1.469, -1.897], [-6.076, 1.469, -1.897], [-3.038, 1.469, -1.897], [-1.519, 4.288, -1.087], [-10.634, 4.288, -1.087], [-7.596, 4.288, -1.087], [-4.557, 4.288, -1.087], [0.0, 3.079, -1.02], [-9.115, 3.079, -1.02], [-6.076, 3.079, -1.02], [-3.038, 3.079, -1.02], [0.0, 5.69, -0.913], [-9.115, 5.69, -0.913], [-6.076, 5.69, -0.913], [-3.038, 5.69, -0.913], [-1.519, 4.504, 0.913], [-10.634, 4.504, 0.913], [-7.596, 4.504, 0.913], [-4.557, 4.504, 0.913], [-1.519, 1.308, 1.02], [-10.634, 1.308, 1.02], [-7.596, 1.308, 1.02], [-4.557, 1.308, 1.02], [0.0, 0.099, 1.087], [-9.115, 0.099, 1.087], [-6.076, 0.099, 1.087], [-3.038, 0.099, 1.087], [-1.519, 2.918, 1.897], [-10.634, 2.918, 1.897], [-7.596, 2.918, 1.897], [-4.557, 2.918, 1.897], [0.0, 2.961, 2.931], [-9.115, 2.961, 2.931], [-6.076, 2.961, 2.931], [-3.038, 2.961, 2.931], [0.0, 5.772, 3.02], [-9.115, 5.772, 3.02], [-6.076, 5.772, 3.02], [-3.038, 5.772, 3.02], [-10.634, 0.006, 4.054], [-7.596, 0.006, 4.054], [-4.557, 0.006, 4.054], [-1.519, 0.006, 4.054], [0.0, 2.826, 4.864], [-9.115, 2.826, 4.864], [-6.076, 2.826, 4.864], [-3.038, 2.826, 4.864], [-10.634, 1.616, 4.931], [-7.596, 1.616, 4.931], [-4.557, 1.616, 4.931], [-1.519, 1.616, 4.931], [-10.637, 4.222, 5.039], [-7.594, 4.223, 5.044], [-4.559, 4.223, 5.044], [-1.525, 4.223, 5.043], [-9.122, 3.041, 6.864], [-0.004, 3.041, 6.866], [-3.042, 3.037, 6.874], [-6.076, 3.036, 6.873], [-0.005, 5.623, 6.951], [-9.122, 5.623, 6.952], [-6.079, 5.624, 6.967], [-3.044, 5.625, 6.97], [-10.638, 4.425, 7.057], [-1.524, 4.426, 7.056], [-4.563, 4.424, 7.059], [-7.6, 4.426, 7.058], [-12.16, 1.433, 7.784], [-9.122, 1.434, 7.786], [-3.051, 1.435, 7.812], [-6.075, 1.433, 7.811], [-10.643, 1.463, 8.809], [-7.608, 1.463, 8.811], [-1.519, 1.466, 8.817], [-4.562, 1.463, 8.848], [-10.642, 4.321, 9.02], [-7.615, 4.31, 9.011], [-1.515, 4.32, 9.015], [-4.566, 4.316, 9.02], [-3.04, 4.336, 10.06], [-6.095, 4.312, 10.066], [-9.125, 4.333, 10.083], [-0.003, 4.328, 10.082], [-7.617, 1.437, 10.702], [-1.514, 1.428, 10.706], [-10.638, 1.434, 10.698], [-4.575, 1.42, 10.758], [-3.024, 0.174, 10.942], [-9.132, 0.176, 10.956], [-6.122, 0.158, 10.926], [-12.154, 0.17, 10.967], [-9.129, 2.689, 10.97], [-6.095, 2.683, 10.974], [-0.003, 2.688, 10.986], [-3.03, 2.7, 10.974], [-3.593, 3.261, 13.832], [-5.0, 0.339, 13.806], [-10.7, 4.266, 14.023], [-7.503, 2.75, 15.076], [-1.585, 6.056, 15.189], [-1.044, 3.947, 14.942], [-7.271, 0.567, 15.179], [-3.67, 5.93, 16.066], [-10.183, 0.397, 16.098], [-4.028, 3.801, 16.438], [-9.528, 2.881, 15.951], [-0.454, 1.009, 17.004], [-6.501, 3.488, 17.51], [-0.697, 3.211, 17.06], [-6.788, 0.352, 17.382], [-2.65, 3.488, 18.131], [-8.802, 0.602, 18.359], [-2.834, 0.672, 18.595], [-9.136, 2.81, 18.24], [-5.352, 0.64, 19.685], [-11.537, 3.162, 19.742], [-5.648, 2.788, 20.001], [-11.474, 5.981, 20.273], [-7.608, 2.9, 21.065], [-1.461, 0.283, 21.014], [-7.665, 5.909, 21.354], [-1.797, 2.489, 21.392]]}}, {"contact_face": "(11-23)", "contact_strains_percent": [6.4, 0.3], "area_angstrom2": 70.6, "formula": "Ga64O96P28Sn10", "electron_barrier_eV": 0.96, "hole_barrier_eV": 3.23, "interface_energy_J_per_m2": 1.16, "rough_electron_barriers_at_the_semiconductors_upper_and_lower_faces_from_the_field_in_its_middle_eV": [1.11, 0.81], "k_mesh": [6, 2, 1], "largest_force_eV_per_angstrom": 0.073, "relaxation_settled": true, "thickest_mixed_layer_angstrom": 0.0, "contact_atoms": 38, "contact_atoms_over_3.6_angstrom_from_the_semiconductors": 29, "structure_from_the_learned_potential": {"lattice_angstrom": [[0.0, 5.808, 0.0], [-12.153, 0.0, 0.0], [-0.451, 2.391, 37.641]], "species": ["P", "P", "P", "Sn", "P", "P", "P", "Sn", "P", "Sn", "P", "O", "O", "O", "O", "O", "O", "O", "Ga", "O", "Ga", "Ga", "Ga", "Ga", "Ga", "Ga", "Ga", "O", "O", "O", "O", "O", "O", "O", "O", "Ga", "Ga", "Ga", "Ga", "Ga", "Ga", "Ga", "Ga", "O", "O", "O", "O", "O", "O", "O", "O", "O", "O", "O", "O", "O", "O", "O", "O", "Ga", "Ga", "Ga", "Ga", "Ga", "Ga", "Ga", "Ga", "O", "O", "O", "O", "O", "O", "O", "O", "Ga", "Ga", "Ga", "Ga", "Ga", "Ga", "Ga", "Ga", "O", "O", "O", "O", "O", "O", "O", "O", "O", "O", "O", "O", "O", "O", "O", "O", "Ga", "Ga", "Ga", "Ga", "Ga", "Ga", "Ga", "Ga", "O", "O", "O", "O", "O", "O", "O", "O", "Ga", "Ga", "Ga", "Ga", "Ga", "Ga", "Ga", "Ga", "O", "O", "O", "O", "O", "O", "O", "O", "O", "O", "O", "O", "O", "O", "O", "O", "Ga", "Ga", "Ga", "Ga", "Ga", "Ga", "Ga", "Ga", "O", "O", "O", "O", "O", "O", "O", "O", "Ga", "Ga", "Ga", "Ga", "Ga", "Ga", "Ga", "Ga", "O", "O", "O", "O", "O", "O", "O", "O", "Sn", "P", "Sn", "P", "P", "P", "P", "P", "Sn", "P", "P", "P", "Sn", "P", "P", "P", "P", "Sn", "P", "P", "Sn", "P", "P", "P", "P", "Sn", "P"], "cartesian_positions_angstrom": [[-0.093, 4.363, -16.2], [-7.117, 5.408, -16.126], [-7.31, 3.237, -15.701], [-1.356, 2.216, -15.194], [-9.454, 2.874, -15.183], [-10.414, 4.895, -15.118], [-4.313, 2.192, -14.444], [-4.672, 5.35, -13.938], [-6.314, 2.874, -13.788], [-7.513, 6.352, -13.273], [-2.897, 3.467, -13.37], [-4.598, 1.675, -11.052], [-1.458, 1.69, -11.021], [-4.62, 4.265, -10.977], [-10.618, 1.69, -11.01], [-7.61, 1.539, -11.111], [-1.442, 4.256, -10.958], [-10.626, 4.217, -10.974], [-3.007, 2.965, -10.897], [-7.633, 4.141, -10.955], [-6.054, 2.956, -10.755], [-12.15, 2.966, -10.7], [-9.173, 2.945, -10.69], [-4.562, 0.081, -10.064], [-1.496, 0.081, -10.072], [-10.642, 0.056, -10.086], [-7.606, -0.027, -10.0], [-3.033, 0.09, -9.049], [-12.134, 0.084, -9.016], [-6.082, 0.066, -9.012], [-9.133, 0.049, -9.016], [-3.041, 2.92, -8.941], [-6.094, 2.884, -8.868], [-12.136, 2.912, -8.821], [-9.108, 2.878, -8.819], [-4.537, 2.939, -7.867], [-1.547, 2.943, -7.852], [-7.582, 2.933, -7.785], [-10.634, 2.939, -7.773], [-3.037, 5.768, -7.07], [-0.009, 5.758, -7.058], [-6.063, 5.759, -7.043], [-9.12, 5.759, -7.036], [-4.551, 4.552, -7.012], [-1.529, 4.558, -7.003], [-7.591, 4.564, -6.985], [-10.631, 4.56, -6.955], [-4.554, 1.354, -6.899], [-1.53, 1.353, -6.893], [-7.592, 1.334, -6.871], [-10.627, 1.335, -6.865], [-3.044, 0.154, -5.065], [-0.008, 0.156, -5.061], [-9.108, 0.156, -5.049], [-6.068, 0.154, -5.06], [-3.038, 2.77, -4.931], [0.0, 2.77, -4.931], [-9.115, 2.77, -4.931], [-6.076, 2.77, -4.931], [-1.519, 1.561, -4.864], [-10.634, 1.561, -4.864], [-7.596, 1.561, -4.864], [-4.557, 1.561, -4.864], [-3.038, 4.38, -4.054], [0.0, 4.38, -4.054], [-9.115, 4.38, -4.054], [-6.076, 4.38, -4.054], [-1.519, 4.423, -3.02], [-10.634, 4.423, -3.02], [-7.596, 4.423, -3.02], [-4.557, 4.423, -3.02], [-1.519, 1.426, -2.931], [-10.634, 1.426, -2.931], [-7.596, 1.426, -2.931], [-4.557, 1.426, -2.931], [0.0, 1.469, -1.897], [-9.115, 1.469, -1.897], [-6.076, 1.469, -1.897], [-3.038, 1.469, -1.897], [-1.519, 4.288, -1.087], [-10.634, 4.288, -1.087], [-7.596, 4.288, -1.087], [-4.557, 4.288, -1.087], [0.0, 3.079, -1.02], [-9.115, 3.079, -1.02], [-6.076, 3.079, -1.02], [-3.038, 3.079, -1.02], [0.0, 5.69, -0.913], [-9.115, 5.69, -0.913], [-6.076, 5.69, -0.913], [-3.038, 5.69, -0.913], [-1.519, 4.504, 0.913], [-10.634, 4.504, 0.913], [-7.596, 4.504, 0.913], [-4.557, 4.504, 0.913], [-1.519, 1.308, 1.02], [-10.634, 1.308, 1.02], [-7.596, 1.308, 1.02], [-4.557, 1.308, 1.02], [0.0, 0.099, 1.087], [-9.115, 0.099, 1.087], [-6.076, 0.099, 1.087], [-3.038, 0.099, 1.087], [-1.519, 2.918, 1.897], [-10.634, 2.918, 1.897], [-7.596, 2.918, 1.897], [-4.557, 2.918, 1.897], [0.0, 2.961, 2.931], [-9.115, 2.961, 2.931], [-6.076, 2.961, 2.931], [-3.038, 2.961, 2.931], [0.0, 5.772, 3.02], [-9.115, 5.772, 3.02], [-6.076, 5.772, 3.02], [-3.038, 5.772, 3.02], [-10.634, 0.006, 4.054], [-7.596, 0.006, 4.054], [-4.557, 0.006, 4.054], [-1.519, 0.006, 4.054], [0.0, 2.826, 4.864], [-9.115, 2.826, 4.864], [-6.076, 2.826, 4.864], [-3.038, 2.826, 4.864], [-10.634, 1.616, 4.931], [-7.596, 1.616, 4.931], [-4.557, 1.616, 4.931], [-1.519, 1.616, 4.931], [-10.639, 4.229, 5.056], [-7.596, 4.228, 5.05], [-4.553, 4.228, 5.054], [-1.518, 4.229, 5.055], [-6.076, 3.044, 6.869], [-9.113, 3.045, 6.87], [-0.004, 3.038, 6.879], [-3.035, 3.038, 6.879], [-6.076, 5.627, 6.958], [-9.116, 5.628, 6.962], [-0.006, 5.626, 6.982], [-3.035, 5.624, 6.98], [-10.636, 4.43, 7.062], [-7.596, 4.43, 7.059], [-4.559, 4.428, 7.061], [-1.52, 4.423, 7.067], [-9.109, 1.441, 7.785], [-6.073, 1.439, 7.783], [-0.008, 1.44, 7.809], [-3.033, 1.438, 7.804], [-7.59, 1.475, 8.815], [-10.627, 1.48, 8.815], [-4.56, 1.472, 8.82], [-1.523, 1.477, 8.854], [-10.625, 4.318, 9.03], [-4.57, 4.316, 9.03], [-7.593, 4.329, 9.032], [-1.519, 4.313, 9.048], [-12.14, 4.339, 10.085], [-3.051, 4.326, 10.079], [-9.109, 4.342, 10.087], [-6.082, 4.34, 10.092], [-7.588, 1.448, 10.704], [-10.61, 1.452, 10.696], [-4.576, 1.433, 10.705], [-1.547, 1.407, 10.75], [-12.123, 0.187, 10.94], [-3.074, 0.162, 10.966], [-9.101, 0.189, 10.965], [-6.081, 0.181, 10.982], [-9.1, 2.702, 10.99], [-12.129, 2.713, 11.023], [-3.075, 2.703, 11.022], [-6.08, 2.7, 11.007], [-0.882, 1.712, 13.532], [-1.721, 4.149, 14.038], [-4.348, 3.761, 14.218], [-10.317, 5.093, 13.889], [-3.8, 1.074, 14.886], [-8.1, 5.058, 13.943], [-10.519, 1.475, 14.19], [-1.833, 1.1, 15.913], [-7.262, 1.464, 15.31], [-1.393, 4.734, 16.081], [-5.036, 0.815, 16.654], [-7.551, 4.124, 15.793], [-10.944, 4.241, 16.25], [-4.693, 4.394, 16.932], [-10.835, 1.631, 16.378], [-2.686, 4.293, 17.863], [-8.828, 1.222, 17.348], [-2.786, 1.646, 18.375], [-8.771, 4.791, 17.548], [-0.268, 1.488, 19.3], [-6.203, 4.533, 19.297], [-0.055, 5.17, 19.871], [-6.084, 1.88, 19.903], [-10.046, 4.902, 20.261], [-4.264, 1.578, 21.13], [-9.809, 2.172, 20.168], [-4.15, 5.153, 21.125]]}, "structure_relaxed_in_r2scan": {"lattice_angstrom": [[0.0, 5.808, 0.0], [-12.153, 0.0, 0.0], [-0.456, 2.767, 37.974]], "species": ["P", "P", "P", "Sn", "P", "P", "P", "Sn", "P", "Sn", "P", "O", "O", "O", "O", "O", "O", "O", "Ga", "O", "Ga", "Ga", "Ga", "Ga", "Ga", "Ga", "Ga", "O", "O", "O", "O", "O", "O", "O", "O", "Ga", "Ga", "Ga", "Ga", "Ga", "Ga", "Ga", "Ga", "O", "O", "O", "O", "O", "O", "O", "O", "O", "O", "O", "O", "O", "O", "O", "O", "Ga", "Ga", "Ga", "Ga", "Ga", "Ga", "Ga", "Ga", "O", "O", "O", "O", "O", "O", "O", "O", "Ga", "Ga", "Ga", "Ga", "Ga", "Ga", "Ga", "Ga", "O", "O", "O", "O", "O", "O", "O", "O", "O", "O", "O", "O", "O", "O", "O", "O", "Ga", "Ga", "Ga", "Ga", "Ga", "Ga", "Ga", "Ga", "O", "O", "O", "O", "O", "O", "O", "O", "Ga", "Ga", "Ga", "Ga", "Ga", "Ga", "Ga", "Ga", "O", "O", "O", "O", "O", "O", "O", "O", "O", "O", "O", "O", "O", "O", "O", "O", "Ga", "Ga", "Ga", "Ga", "Ga", "Ga", "Ga", "Ga", "O", "O", "O", "O", "O", "O", "O", "O", "Ga", "Ga", "Ga", "Ga", "Ga", "Ga", "Ga", "Ga", "O", "O", "O", "O", "O", "O", "O", "O", "Sn", "P", "Sn", "P", "P", "P", "P", "P", "Sn", "P", "P", "P", "Sn", "P", "P", "P", "P", "Sn", "P", "P", "Sn", "P", "P", "P", "P", "Sn", "P"], "cartesian_positions_angstrom": [[-0.042, 4.022, -16.487], [-7.181, 5.186, -16.275], [-7.27, 3.033, -15.823], [-1.416, 2.093, -15.296], [-9.45, 2.64, -15.517], [-10.368, 4.686, -15.465], [-4.295, 2.239, -14.431], [-4.421, 5.374, -14.185], [-6.401, 2.619, -13.82], [-7.279, 5.897, -13.648], [-2.833, 3.48, -13.397], [-4.597, 1.681, -11.013], [-1.473, 1.699, -10.98], [-4.618, 4.247, -10.941], [-10.627, 1.695, -10.965], [-7.629, 1.664, -10.967], [-1.448, 4.249, -10.915], [-10.621, 4.211, -10.937], [-3.029, 2.975, -10.874], [-7.627, 4.205, -10.92], [-6.093, 2.954, -10.742], [-12.139, 2.962, -10.68], [-9.135, 2.943, -10.669], [-4.572, 0.075, -10.057], [-1.501, 0.083, -10.057], [-10.638, 0.055, -10.073], [-7.613, 0.042, -10.023], [-3.04, 0.086, -9.025], [-12.137, 0.083, -8.993], [-6.088, 0.077, -8.994], [-9.134, 0.061, -8.989], [-3.042, 2.926, -8.912], [-6.09, 2.914, -8.838], [-12.141, 2.922, -8.794], [-9.119, 2.915, -8.783], [-4.542, 2.949, -7.857], [-1.55, 2.952, -7.842], [-7.585, 2.948, -7.782], [-10.638, 2.951, -7.759], [-3.041, 5.772, -7.067], [-0.009, 5.763, -7.054], [-6.069, 5.764, -7.05], [-9.118, 5.762, -7.041], [-4.552, 4.559, -6.98], [-1.533, 4.563, -6.974], [-7.593, 4.567, -6.943], [-10.638, 4.567, -6.921], [-4.553, 1.357, -6.879], [-1.532, 1.356, -6.875], [-7.594, 1.342, -6.855], [-10.634, 1.34, -6.846], [-3.043, 0.163, -5.042], [-0.012, 0.164, -5.038], [-9.111, 0.165, -5.03], [-6.067, 0.163, -5.04], [-3.038, 2.77, -4.931], [0.0, 2.77, -4.931], [-9.115, 2.77, -4.931], [-6.076, 2.77, -4.931], [-1.519, 1.561, -4.864], [-10.634, 1.561, -4.864], [-7.596, 1.561, -4.864], [-4.557, 1.561, -4.864], [-3.038, 4.38, -4.054], [0.0, 4.38, -4.054], [-9.115, 4.38, -4.054], [-6.076, 4.38, -4.054], [-1.519, 4.423, -3.02], [-10.634, 4.423, -3.02], [-7.596, 4.423, -3.02], [-4.557, 4.423, -3.02], [-1.519, 1.426, -2.931], [-10.634, 1.426, -2.931], [-7.596, 1.426, -2.931], [-4.557, 1.426, -2.931], [0.0, 1.469, -1.897], [-9.115, 1.469, -1.897], [-6.076, 1.469, -1.897], [-3.038, 1.469, -1.897], [-1.519, 4.288, -1.087], [-10.634, 4.288, -1.087], [-7.596, 4.288, -1.087], [-4.557, 4.288, -1.087], [0.0, 3.079, -1.02], [-9.115, 3.079, -1.02], [-6.076, 3.079, -1.02], [-3.038, 3.079, -1.02], [0.0, 5.69, -0.913], [-9.115, 5.69, -0.913], [-6.076, 5.69, -0.913], [-3.038, 5.69, -0.913], [-1.519, 4.504, 0.913], [-10.634, 4.504, 0.913], [-7.596, 4.504, 0.913], [-4.557, 4.504, 0.913], [-1.519, 1.308, 1.02], [-10.634, 1.308, 1.02], [-7.596, 1.308, 1.02], [-4.557, 1.308, 1.02], [0.0, 0.099, 1.087], [-9.115, 0.099, 1.087], [-6.076, 0.099, 1.087], [-3.038, 0.099, 1.087], [-1.519, 2.918, 1.897], [-10.634, 2.918, 1.897], [-7.596, 2.918, 1.897], [-4.557, 2.918, 1.897], [0.0, 2.961, 2.931], [-9.115, 2.961, 2.931], [-6.076, 2.961, 2.931], [-3.038, 2.961, 2.931], [0.0, 5.772, 3.02], [-9.115, 5.772, 3.02], [-6.076, 5.772, 3.02], [-3.038, 5.772, 3.02], [-10.634, 0.006, 4.054], [-7.596, 0.006, 4.054], [-4.557, 0.006, 4.054], [-1.519, 0.006, 4.054], [0.0, 2.826, 4.864], [-9.115, 2.826, 4.864], [-6.076, 2.826, 4.864], [-3.038, 2.826, 4.864], [-10.634, 1.616, 4.931], [-7.596, 1.616, 4.931], [-4.557, 1.616, 4.931], [-1.519, 1.616, 4.931], [-10.64, 4.223, 5.036], [-7.594, 4.221, 5.028], [-4.549, 4.222, 5.035], [-1.518, 4.223, 5.037], [-6.075, 3.046, 6.853], [-9.11, 3.048, 6.853], [-0.005, 3.038, 6.87], [-3.031, 3.038, 6.87], [-6.072, 5.628, 6.929], [-9.111, 5.629, 6.932], [-0.004, 5.634, 6.964], [-3.03, 5.631, 6.962], [-10.634, 4.434, 7.056], [-7.592, 4.431, 7.054], [-4.552, 4.431, 7.058], [-1.516, 4.426, 7.067], [-9.11, 1.438, 7.773], [-6.07, 1.436, 7.773], [-0.015, 1.439, 7.825], [-3.021, 1.437, 7.82], [-7.59, 1.473, 8.791], [-10.621, 1.479, 8.798], [-4.562, 1.472, 8.803], [-1.52, 1.474, 8.87], [-10.615, 4.326, 9.0], [-4.568, 4.323, 9.004], [-7.586, 4.335, 9.006], [-1.514, 4.321, 9.025], [-12.132, 4.341, 10.068], [-3.048, 4.33, 10.066], [-9.104, 4.349, 10.069], [-6.076, 4.343, 10.08], [-7.586, 1.456, 10.684], [-10.61, 1.461, 10.686], [-4.567, 1.437, 10.694], [-1.534, 1.416, 10.801], [-12.103, 0.184, 10.914], [-3.079, 0.167, 10.932], [-9.098, 0.199, 10.93], [-6.08, 0.19, 10.943], [-9.092, 2.708, 10.954], [-12.11, 2.715, 10.972], [-3.08, 2.708, 10.983], [-6.08, 2.701, 10.97], [-0.988, 1.618, 13.598], [-1.762, 4.027, 14.16], [-4.357, 3.652, 14.348], [-10.377, 4.972, 13.824], [-3.866, 0.933, 14.912], [-8.172, 4.917, 13.828], [-10.607, 1.36, 14.156], [-1.894, 0.972, 15.986], [-7.315, 1.301, 15.177], [-1.443, 4.651, 16.207], [-5.158, 0.71, 16.662], [-7.544, 3.986, 15.652], [-10.974, 4.124, 16.243], [-4.756, 4.329, 17.048], [-10.85, 1.471, 16.348], [-2.734, 4.263, 17.989], [-8.821, 1.061, 17.278], [-2.91, 1.536, 18.445], [-8.744, 4.684, 17.458], [-0.405, 1.535, 19.36], [-6.285, 4.733, 19.449], [0.035, 5.247, 19.921], [-6.074, 2.129, 20.153], [-9.92, 5.135, 20.235], [-4.186, 1.869, 21.258], [-9.762, 2.314, 20.07], [-4.195, 5.456, 21.398]]}}], "notes_on_the_results": {"notes": ["at electron barriers under 0.31 eV the Fermi level is inside r²SCAN's own conduction band, whose electrons may hold the barrier up", "the valence edge is the highest level on the k-mesh, without spin–orbit coupling, so the gap and the hole barrier may be a little over this method's converged values"]}, "run_times": ["structure search with the learned potential PET-MAD, 2 runs (198 to 199 atoms): 639 to 915 s each on 16 vCPUs (AMD EPYC).", "r²SCAN relaxation, 2 runs (198 to 199 atoms): 576 to 1,305 s each on 16 vCPUs (Intel Xeon).", "r²SCAN single point (199 atoms): 721 s on 16 vCPUs (AMD EPYC).", "r²SCAN single point (198 atoms): 287 s on 16 vCPUs (AMD EPYC)."]}